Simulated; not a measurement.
{"formula": "Sr2La2MgRuO8", "space_group": "P-1", "property": "a calculation that gave no result", "of": {"calculation": "the electrons' response", "settings": {"functional": "hse06"}}, "method": {"name": "the electrons' response in HSE06, for the crystal as relaxed in r²SCAN", "program": "dft"}, "notes": ["The remaining notes are on the crystal's structure and ground state.", "Without a U, r²SCAN can turn an insulating oxide or halide with moments into a metal.", "r²SCAN can give a metal moments that are too large, or that the real one lacks, and can choose the wrong order."], "caution": "The crystal's structure or ground state is in some doubt; see the notes after the results.", "structure": {"cell": {"a": 6.883, "b": 7.792, "c": 15.185, "alpha": 82.4, "beta": 80.81, "gamma": 73.63}, "sites": [["Sr", "2i", 0.003, 0.4314, 0.2841], ["Sr", "2i", 0.0093, 0.9237, 0.2808], ["Sr", "2i", 0.2444, 0.5742, 0.4655], ["Sr", "2i", 0.2458, 0.0709, 0.4618], ["La", "2i", 0.2375, 0.9329, 0.0362], ["La", "2i", 0.2381, 0.4283, 0.0337], ["La", "2i", 0.4871, 0.432, 0.793], ["La", "2i", 0.4888, 0.9274, 0.7898], ["Mg", "2i", 0.1152, 0.2527, 0.874], ["Mg", "2i", 0.1175, 0.7527, 0.8741], ["Ru", "2i", 0.3712, 0.7531, 0.6249], ["Ru", "2i", 0.3723, 0.2488, 0.6248], ["O", "2i", 0.011, 0.7469, 0.0013], ["O", "2i", 0.0873, 0.342, 0.5871], ["O", "2i", 0.0949, 0.8214, 0.5794], ["O", "2i", 0.1212, 0.5016, 0.8743], ["O", "2i", 0.1434, 0.9951, 0.877], ["O", "2i", 0.1865, 0.6743, 0.167], ["O", "2i", 0.1974, 0.1506, 0.156], ["O", "2i", 0.2414, 0.7544, 0.7468], ["O", "2i", 0.259, 0.2466, 0.7494], ["O", "2i", 0.3445, 0.8426, 0.3324], ["O", "2i", 0.353, 0.3191, 0.3232], ["O", "2i", 0.3636, 0.0035, 0.6238], ["O", "2i", 0.3916, 0.4945, 0.6299], ["O", "2i", 0.4315, 0.1762, 0.9228], ["O", "2i", 0.4459, 0.6502, 0.9097], ["O", "2i", 0.4913, 0.2522, 0.4985]], "relaxed_in": "r²SCAN", "starting_structure": "a calculated one from the Alexandria database"}, "ground_state": {"method": "r²SCAN", "program": "dft", "energy_above_hull_meV_per_atom": 19, "magnetic_order": "antiferromagnetic", "kind_of_order_is_decided_in_this_method": false}, "notes_on_the_results": {"notes": ["It was stopped before it finished.", "The remaining notes are on the crystal's structure and ground state.", "The crystal's relaxation began in space group C2/m with 28 atoms in the primitive cell, and didn't keep that symmetry.", "The magnetic order is undecided, since the lowest states are too close to rank with confidence.", "The ground state's Fermi level lies less than 0.1 eV below a gap of about 0.3 eV, with 2 holes between them for every 112 atoms.", "The ground state leaves out spin–orbit coupling, which is strong on Ru, and can change or remove the moments, and with them the order and any gap."]}, "run_times": {"this_calculation": ["HSE06 single point (112 atoms, 6 k-points, spin-polarised): 41 min on 16 vCPUs (Intel Xeon).", "HSE06 DFPT permittivity and Born charges with their ground state, unfinished (112 atoms, 6 k-points, spin-polarised): 20 h on 32 vCPUs (Intel Xeon).", "Together these used 651 vCPU-hours."]}}